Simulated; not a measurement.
{"material": "amorphous Ta₀.₇Hf₀.₃O₂.₃₅ on 4H-SiC", "family": "amorphous insulators on GaN and silicon carbide", "design": {"channel": "4H-SiC", "host": "Ta", "guest": "Hf", "share": 0.3, "nitrogen": 0}, "what": "one periodic stack of amorphous Ta₀.₇Hf₀.₃O₂.₃₅ and 4H-SiC(0001), with two interfaces", "formula": "Hf8Ta18C120H24O73Si120", "method": "Quenched from the melt with the learned potential PET-MAD, and partly relaxed in r²SCAN with the channel's inner planes held. The barriers use this stack's line-up, HSE06 edges for the channel, and dielectric-dependent PBE0 edges for the vibrating glass. The channel is two mirrored halves, whose backs are capped with hydrogen and face each other across a gap.", "check_against_measurements": {"summary": "Barriers for holes were compared with 18 photoemission values from three groups, mostly of simple oxides on GaN. A change of insulator within one group's values was 0.63 eV off, against 1.03 eV for predicting no change, but among the metal oxides alone it was hardly better than predicting no change. Barriers for electrons failed the same check (1.6 eV off, no better than no change), and oxynitrides, the interface's own dipole and the other properties are unchecked.", "properties": {"barrier for holes": {"bar": "missed, with an error in a change of 0.63 eV, where 0.5 was allowed and predicting no change gives 1.03", "least_change_taken_as_resolved": "0.65 eV"}}, "failed": {"barrier for electrons": "an error in a change of 1.63 eV, against a bar of 0.50 and 1.60 for predicting no change"}}, "known_limit": "Against 12 measured cases on GaN and SiC, ten of this method's conduction edges were within about 0.8 eV, as often high as low. MgO's was about 3 eV too low, and that of an oxide of Al and Ti 1.5 eV too high. So a change in the barrier for electrons between insulators was no better than predicting none.", "caveats": ["By our own rule, a cell is partly crystallised if its cations' strongest Bragg peak is over half a perfect crystal's. Glassy ones have 0.15 to 0.4 of it, and some lie between.", "The hybrid's gaps of these glasses can miss those of real films by about 2 eV either way. Silica's is 9.9 eV against a measured 8.9 (Afanas'ev and Stesmans, 2000), and MgO's barriers on GaN are 2.3 eV for holes and 0.1 for electrons, against a measured 1.2 and 2.8 (Supardan and colleagues, 2019)."], "quench_ps": 13.8, "partly_crystallised": false, "strongest_bragg_peak_of_the_cations": 0.27, "barriers_ev": {"electrons": 0.651, "holes": 1.958}, "r2scan_gap_at_one_k_point_ev": 2.597, "largest_force_left_ev_angstrom": 0.105, "structure_from_learned_potential": {"lattice_angstrom": [[9.228, 5.328, 0.0], [-9.228, 5.328, 0.0], [0.0, 0.0, 44.149]], "sites_fractional": [["Si", 0.9954, 0.4983, 0.6217], ["Si", 0.1656, 0.831, 0.6193], ["Si", 0.9978, 0.9999, 0.6222], ["Si", 0.1667, 0.3325, 0.622], ["Si", 0.3356, 0.6616, 0.6236], ["Si", 0.3361, 0.1655, 0.6196], ["Si", 0.4976, 0.4977, 0.6209], ["Si", 0.6647, 0.8367, 0.6205], ["Si", 0.5002, 0.0017, 0.6174], ["Si", 0.6672, 0.3366, 0.62], ["Si", 0.8296, 0.67, 0.6209], ["Si", 0.8316, 0.1668, 0.6207], ["C", 0.167, 0.6635, 0.6084], ["C", 0.3314, 0.9977, 0.605], ["C", 0.1662, 0.165, 0.6078], ["C", 0.3311, 0.4972, 0.6067], ["C", 0.4971, 0.8316, 0.6066], ["C", 0.5, 0.3331, 0.6061], ["C", 0.6635, 0.6681, 0.6067], ["C", 0.8337, 0.0013, 0.6065], ["C", 0.668, 0.1693, 0.6057], ["C", 0.833, 0.5042, 0.6065], ["C", 0.9995, 0.8346, 0.6072], ["C", 0.9993, 0.3329, 0.6074], ["Si", 0.1669, 0.6656, 0.5645], ["Si", 0.3327, 0.9995, 0.5628], ["Si", 0.1662, 0.1664, 0.5642], ["Si", 0.3326, 0.4995, 0.5641], ["Si", 0.4991, 0.8321, 0.5637], ["Si", 0.5, 0.3335, 0.5636], ["Si", 0.6659, 0.6668, 0.5639], ["Si", 0.8337, 0.0004, 0.5638], ["Si", 0.6675, 0.1675, 0.5632], ["Si", 0.8334, 0.5011, 0.5638], ["Si", 0.9997, 0.8338, 0.5639], ["Si", 0.0, 0.3334, 0.5642], ["C", 0.1667, 0.5, 0.5496], ["C", 0.3333, 0.8333, 0.5496], ["C", 0.1667, 1.0, 0.5496], ["C", 0.3333, 0.3333, 0.5496], ["C", 0.5, 0.6667, 0.5496], ["C", 0.5, 0.1667, 0.5496], ["C", 0.6667, 0.5, 0.5496], ["C", 0.8333, 0.8333, 0.5496], ["C", 0.6667, 1.0, 0.5496], ["C", 0.8333, 0.3333, 0.5496], ["C", 0.0, 0.6667, 0.5496], ["C", 0.0, 0.1667, 0.5496], ["Si", 0.1667, 0.5, 0.5067], ["Si", 0.3333, 0.8333, 0.5067], ["Si", 0.1667, 1.0, 0.5067], ["Si", 0.3333, 0.3333, 0.5067], ["Si", 0.5, 0.6667, 0.5067], ["Si", 0.5, 0.1667, 0.5067], ["Si", 0.6667, 0.5, 0.5067], ["Si", 0.8333, 0.8333, 0.5067], ["Si", 0.6667, 1.0, 0.5067], ["Si", 0.8333, 0.3333, 0.5067], ["Si", 0.0, 0.6667, 0.5067], ["Si", 0.0, 0.1667, 0.5067], ["C", 0.1667, 0.6667, 0.4924], ["C", 0.3333, 0.0, 0.4924], ["C", 0.1667, 0.1667, 0.4924], ["C", 0.3333, 0.5, 0.4924], ["C", 0.5, 0.8333, 0.4924], ["C", 0.5, 0.3333, 0.4924], ["C", 0.6667, 0.6667, 0.4924], ["C", 0.8333, 0.0, 0.4924], ["C", 0.6667, 0.1667, 0.4924], ["C", 0.8333, 0.5, 0.4924], ["C", 0.0, 0.8333, 0.4924], ["C", 0.0, 0.3333, 0.4924], ["Si", 0.1667, 0.6667, 0.4496], ["Si", 0.3333, 0.0, 0.4496], ["Si", 0.1667, 0.1667, 0.4496], ["Si", 0.3333, 0.5, 0.4496], ["Si", 0.5, 0.8333, 0.4496], ["Si", 0.5, 0.3333, 0.4496], ["Si", 0.6667, 0.6667, 0.4496], ["Si", 0.8333, 0.0, 0.4496], ["Si", 0.6667, 0.1667, 0.4496], ["Si", 0.8333, 0.5, 0.4496], ["Si", 0.0, 0.8333, 0.4496], ["Si", 0.0, 0.3333, 0.4496], ["C", 1.0, 0.5, 0.4355], ["C", 0.1667, 0.8333, 0.4355], ["C", 0.0, 0.0, 0.4355], ["C", 0.1667, 0.3333, 0.4355], ["C", 0.3333, 0.6667, 0.4355], ["C", 0.3333, 0.1667, 0.4355], ["C", 0.5, 0.5, 0.4355], ["C", 0.6667, 0.8333, 0.4355], ["C", 0.5, 1.0, 0.4355], ["C", 0.6667, 0.3333, 0.4355], ["C", 0.8333, 0.6667, 0.4355], ["C", 0.8333, 0.1667, 0.4355], ["Si", 1.0, 0.5, 0.3926], ["Si", 0.1667, 0.8333, 0.3926], ["Si", 0.0, 0.0, 0.3926], ["Si", 0.1667, 0.3333, 0.3926], ["Si", 0.3333, 0.6667, 0.3926], ["Si", 0.3333, 0.1667, 0.3926], ["Si", 0.5, 0.5, 0.3926], ["Si", 0.6667, 0.8333, 0.3926], ["Si", 0.5, 1.0, 0.3926], ["Si", 0.6667, 0.3333, 0.3926], ["Si", 0.8333, 0.6667, 0.3926], ["Si", 0.8333, 0.1667, 0.3926], ["C", 0.1667, 0.6667, 0.3783], ["C", 0.3333, 0.0, 0.3783], ["C", 0.1667, 0.1667, 0.3783], ["C", 0.3333, 0.5, 0.3783], ["C", 0.5, 0.8333, 0.3783], ["C", 0.5, 0.3333, 0.3783], ["C", 0.6667, 0.6667, 0.3783], ["C", 0.8333, 0.0, 0.3783], ["C", 0.6667, 0.1667, 0.3783], ["C", 0.8333, 0.5, 0.3783], ["C", 0.0, 0.8333, 0.3783], ["C", 0.0, 0.3333, 0.3783], ["H", 0.1667, 0.6667, 0.3541], ["H", 0.3333, 0.0, 0.3541], ["H", 0.1667, 0.1667, 0.3541], ["H", 0.3333, 0.5, 0.3541], ["H", 0.5, 0.8333, 0.3541], ["H", 0.5, 0.3333, 0.3541], ["H", 0.6667, 0.6667, 0.3541], ["H", 0.8333, 0.0, 0.3541], ["H", 0.6667, 0.1667, 0.3541], ["H", 0.8333, 0.5, 0.3541], ["H", 0.0, 0.8333, 0.3541], ["H", 0.0, 0.3333, 0.3541], ["Si", 0.0026, 0.5024, 0.0004], ["Si", 0.1667, 0.8421, 0.9984], ["Si", 0.0025, 0.0054, 0.0014], ["Si", 0.1759, 0.3446, 0.9987], ["Si", 0.3378, 0.6734, 0.002], ["Si", 0.3391, 0.1701, 0.9973], ["Si", 0.5031, 0.5086, 0.999], ["Si", 0.6722, 0.8369, 0.9992], ["Si", 0.503, 0.0024, 0.0005], ["Si", 0.6714, 0.3353, 0.9995], ["Si", 0.833, 0.6661, 0.0005], ["Si", 0.8355, 0.1699, 0.0023], ["C", 0.168, 0.6731, 0.0131], ["C", 0.3356, 0.0039, 0.0136], ["C", 0.1737, 0.174, 0.0127], ["C", 0.3382, 0.5059, 0.0151], ["C", 0.5059, 0.8385, 0.0143], ["C", 0.5037, 0.3387, 0.012], ["C", 0.6684, 0.6695, 0.0146], ["C", 0.8352, 0.0029, 0.0148], ["C", 0.6675, 0.1693, 0.0152], ["C", 0.8354, 0.5008, 0.0144], ["C", 0.9996, 0.8355, 0.0143], ["C", 0.0062, 0.3374, 0.0144], ["Si", 0.1665, 0.6681, 0.0566], ["Si", 0.3334, 0.0008, 0.0566], ["Si", 0.1686, 0.1685, 0.0563], ["Si", 0.3343, 0.5006, 0.0573], ["Si", 0.5015, 0.8344, 0.0571], ["Si", 0.5004, 0.3342, 0.0561], ["Si", 0.6665, 0.6669, 0.057], ["Si", 0.8332, 0.9999, 0.0573], ["Si", 0.6664, 0.1671, 0.0574], ["Si", 0.8333, 0.4997, 0.057], ["Si", 0.9999, 0.8334, 0.057], ["Si", 0.0017, 0.3342, 0.0571], ["C", 0.1667, 0.5, 0.0712], ["C", 0.3333, 0.8333, 0.0712], ["C", 0.1667, 1.0, 0.0712], ["C", 0.3333, 0.3333, 0.0712], ["C", 0.5, 0.6667, 0.0712], ["C", 0.5, 0.1667, 0.0712], ["C", 0.6667, 0.5, 0.0712], ["C", 0.8333, 0.8333, 0.0712], ["C", 0.6667, 1.0, 0.0712], ["C", 0.8333, 0.3333, 0.0712], ["C", 0.0, 0.6667, 0.0712], ["C", 0.0, 0.1667, 0.0712], ["Si", 0.1667, 0.5, 0.1141], ["Si", 0.3333, 0.8333, 0.1141], ["Si", 0.1667, 1.0, 0.1141], ["Si", 0.3333, 0.3333, 0.1141], ["Si", 0.5, 0.6667, 0.1141], ["Si", 0.5, 0.1667, 0.1141], ["Si", 0.6667, 0.5, 0.1141], ["Si", 0.8333, 0.8333, 0.1141], ["Si", 0.6667, 1.0, 0.1141], ["Si", 0.8333, 0.3333, 0.1141], ["Si", 0.0, 0.6667, 0.1141], ["Si", 0.0, 0.1667, 0.1141], ["C", 0.1667, 0.6667, 0.1283], ["C", 0.3333, 0.0, 0.1283], ["C", 0.1667, 0.1667, 0.1283], ["C", 0.3333, 0.5, 0.1283], ["C", 0.5, 0.8333, 0.1283], ["C", 0.5, 0.3333, 0.1283], ["C", 0.6667, 0.6667, 0.1283], ["C", 0.8333, 0.0, 0.1283], ["C", 0.6667, 0.1667, 0.1283], ["C", 0.8333, 0.5, 0.1283], ["C", 0.0, 0.8333, 0.1283], ["C", 0.0, 0.3333, 0.1283], ["Si", 0.1667, 0.6667, 0.1711], ["Si", 0.3333, 0.0, 0.1711], ["Si", 0.1667, 0.1667, 0.1711], ["Si", 0.3333, 0.5, 0.1711], ["Si", 0.5, 0.8333, 0.1711], ["Si", 0.5, 0.3333, 0.1711], ["Si", 0.6667, 0.6667, 0.1711], ["Si", 0.8333, 0.0, 0.1711], ["Si", 0.6667, 0.1667, 0.1711], ["Si", 0.8333, 0.5, 0.1711], ["Si", 0.0, 0.8333, 0.1711], ["Si", 0.0, 0.3333, 0.1711], ["C", 1.0, 0.5, 0.1852], ["C", 0.1667, 0.8333, 0.1852], ["C", 0.0, 0.0, 0.1852], ["C", 0.1667, 0.3333, 0.1852], ["C", 0.3333, 0.6667, 0.1852], ["C", 0.3333, 0.1667, 0.1852], ["C", 0.5, 0.5, 0.1852], ["C", 0.6667, 0.8333, 0.1852], ["C", 0.5, 1.0, 0.1852], ["C", 0.6667, 0.3333, 0.1852], ["C", 0.8333, 0.6667, 0.1852], ["C", 0.8333, 0.1667, 0.1852], ["Si", 1.0, 0.5, 0.2281], ["Si", 0.1667, 0.8333, 0.2281], ["Si", 0.0, 0.0, 0.2281], ["Si", 0.1667, 0.3333, 0.2281], ["Si", 0.3333, 0.6667, 0.2281], ["Si", 0.3333, 0.1667, 0.2281], ["Si", 0.5, 0.5, 0.2281], ["Si", 0.6667, 0.8333, 0.2281], ["Si", 0.5, 1.0, 0.2281], ["Si", 0.6667, 0.3333, 0.2281], ["Si", 0.8333, 0.6667, 0.2281], ["Si", 0.8333, 0.1667, 0.2281], ["C", 0.1667, 0.6667, 0.2424], ["C", 0.3333, 0.0, 0.2424], ["C", 0.1667, 0.1667, 0.2424], ["C", 0.3333, 0.5, 0.2424], ["C", 0.5, 0.8333, 0.2424], ["C", 0.5, 0.3333, 0.2424], ["C", 0.6667, 0.6667, 0.2424], ["C", 0.8333, 0.0, 0.2424], ["C", 0.6667, 0.1667, 0.2424], ["C", 0.8333, 0.5, 0.2424], ["C", 0.0, 0.8333, 0.2424], ["C", 0.0, 0.3333, 0.2424], ["H", 0.1667, 0.6667, 0.2666], ["H", 0.3333, 0.0, 0.2666], ["H", 0.1667, 0.1667, 0.2666], ["H", 0.3333, 0.5, 0.2666], ["H", 0.5, 0.8333, 0.2666], ["H", 0.5, 0.3333, 0.2666], ["H", 0.6667, 0.6667, 0.2666], ["H", 0.8333, 0.0, 0.2666], ["H", 0.6667, 0.1667, 0.2666], ["H", 0.8333, 0.5, 0.2666], ["H", 0.0, 0.8333, 0.2666], ["H", 0.0, 0.3333, 0.2666], ["Hf", 0.5091, 0.1456, 0.9353], ["Ta", 0.3239, 0.9852, 0.6799], ["O", 0.1098, 0.2171, 0.7282], ["O", 0.7271, 0.1454, 0.8533], ["O", 0.6802, 0.809, 0.8472], ["O", 0.4476, 0.4066, 0.865], ["O", 0.4929, 0.4909, 0.6572], ["Ta", 0.5088, 0.3483, 0.8286], ["O", 0.6832, 0.8309, 0.9624], ["O", 0.0165, 0.5183, 0.7597], ["O", 0.6988, 0.2228, 0.911], ["O", 0.5203, 0.647, 0.909], ["O", 0.6171, 0.2982, 0.863], ["O", 0.6259, 0.6948, 0.705], ["O", 0.1937, 0.1039, 0.7732], ["O", 0.679, 0.3466, 0.6568], ["O", 0.8324, 0.5082, 0.7153], ["O", 0.6725, 0.1869, 0.704], ["Ta", 0.5953, 0.145, 0.7748], ["Hf", 0.9428, 0.6764, 0.8758], ["O", 0.9098, 0.4797, 0.9042], ["Ta", 0.5265, 0.0886, 0.8539], ["Ta", 0.2799, 0.8008, 0.8869], ["O", 0.4157, 0.6252, 0.8415], ["O", 0.4173, 0.0282, 0.8958], ["Hf", 0.6374, 0.0011, 0.6886], ["O", 0.3467, 0.6763, 0.9653], ["Ta", 0.5063, 0.7976, 0.819], ["O", 0.8159, 0.9956, 0.7051], ["O", 0.1803, 0.7965, 0.7441], ["O", 0.1276, 0.8337, 0.9033], ["O", 0.9004, 0.8469, 0.9158], ["O", 0.7875, 0.2143, 0.7643], ["Ta", 0.8313, 0.3446, 0.8688], ["Ta", 0.1026, 0.2596, 0.8861], ["O", 0.3375, 0.6296, 0.7262], ["O", 0.5284, 0.9618, 0.7527], ["O", 0.1451, 0.1213, 0.9084], ["O", 0.5025, 0.5302, 0.961], ["Ta", 0.8161, 0.8009, 0.8121], ["Hf", 0.4233, 0.5542, 0.6927], ["O", 0.2428, 0.05, 0.7096], ["O", 0.9595, 0.3259, 0.707], ["Ta", 0.0841, 0.9561, 0.9319], ["O", 0.1331, 0.1803, 0.8497], ["Ta", 0.8674, 0.3273, 0.9371], ["O", 0.1591, 0.8667, 0.962], ["O", 0.8707, 0.7126, 0.7811], ["O", 0.3931, 0.1291, 0.835], ["Ta", 0.8109, 0.813, 0.6887], ["Ta", 0.3483, 0.7846, 0.7472], ["Ta", 0.3002, 0.2, 0.7382], ["O", 0.9723, 0.4862, 0.6584], ["O", 0.9832, 0.9992, 0.6603], ["O", 0.3494, 0.3245, 0.8061], ["Hf", 0.7092, 0.6987, 0.9341], ["O", 0.8238, 0.1645, 0.6586], ["O", 0.9475, 0.998, 0.8049], ["O", 0.3558, 0.1666, 0.9597], ["O", 0.3581, 0.7361, 0.7885], ["O", 0.5007, 0.0119, 0.6548], ["O", 0.6236, 0.301, 0.8005], ["O", 0.282, 0.6662, 0.9119], ["O", 0.1765, 0.8403, 0.6575], ["O", 0.8167, 0.65, 0.9638], ["O", 0.5429, 0.0145, 0.8105], ["O", 0.4469, 0.8729, 0.8583], ["Hf", 0.9936, 0.3316, 0.7534], ["O", 0.8734, 0.5056, 0.8467], ["O", 0.9659, 0.2489, 0.9161], ["O", 0.929, 0.7976, 0.8448], ["O", 0.415, 0.8993, 0.7033], ["O", 0.8257, 0.694, 0.6577], ["O", 0.0102, 0.0132, 0.9648], ["O", 0.3901, 0.3836, 0.7199], ["O", 0.2598, 0.4201, 0.9012], ["O", 0.8311, 0.1795, 0.9659], ["O", 0.7273, 0.6137, 0.8903], ["Ta", 0.5673, 0.6096, 0.8653], ["Ta", 0.3444, 0.546, 0.9359], ["O", 0.6764, 0.3206, 0.9618], ["O", 0.3509, 0.6487, 0.66], ["O", 0.6687, 0.8582, 0.6574], ["Ta", 0.8178, 0.3735, 0.6877], ["Hf", 0.9617, 0.6672, 0.7469], ["Hf", 0.0098, 0.1795, 0.6886], ["O", 0.9904, 0.4857, 0.9635], ["O", 0.5054, 0.0062, 0.9631], ["O", 0.2065, 0.3825, 0.9619], ["O", 0.6451, 0.7998, 0.7923], ["Ta", 0.1362, 0.1792, 0.8069], ["O", 0.1593, 0.3191, 0.6593], ["O", 0.9302, 0.8006, 0.7167], ["O", 0.0829, 0.3026, 0.7907], ["O", 0.4662, 0.1874, 0.7508], ["O", 0.0063, 0.3378, 0.8619], ["O", 0.348, 0.1473, 0.6563], ["O", 0.144, 0.7011, 0.8588], ["O", 0.6448, 0.5631, 0.8277]]}, "structure_after_r2scan": {"lattice_angstrom": [[9.228, 5.328, 0.0], [-9.228, 5.328, 0.0], [0.0, 0.0, 44.149]], "sites_fractional": [["Si", 0.9943, 0.4961, 0.6219], ["Si", 0.1642, 0.8292, 0.6194], ["Si", 0.9964, 0.9977, 0.6221], ["Si", 0.1657, 0.3307, 0.622], ["Si", 0.3348, 0.6599, 0.6234], ["Si", 0.3353, 0.1639, 0.6197], ["Si", 0.4968, 0.4957, 0.6206], ["Si", 0.6638, 0.8349, 0.6202], ["Si", 0.499, 0.9996, 0.6176], ["Si", 0.6655, 0.3342, 0.6199], ["Si", 0.8284, 0.6678, 0.6208], ["Si", 0.8304, 0.1647, 0.6207], ["C", 0.1658, 0.662, 0.6085], ["C", 0.3304, 0.996, 0.6051], ["C", 0.1655, 0.1635, 0.6079], ["C", 0.3303, 0.4954, 0.6067], ["C", 0.4963, 0.8304, 0.6065], ["C", 0.499, 0.3312, 0.606], ["C", 0.6626, 0.6663, 0.6066], ["C", 0.8329, 0.9998, 0.6065], ["C", 0.6665, 0.1671, 0.6058], ["C", 0.832, 0.5022, 0.6066], ["C", 0.9985, 0.8327, 0.6072], ["C", 0.9985, 0.3314, 0.6074], ["Si", 0.1667, 0.6652, 0.5645], ["Si", 0.3326, 0.9991, 0.5629], ["Si", 0.1662, 0.1661, 0.5643], ["Si", 0.3324, 0.4991, 0.5641], ["Si", 0.4989, 0.8319, 0.5637], ["Si", 0.4998, 0.3331, 0.5635], ["Si", 0.6656, 0.6665, 0.5639], ["Si", 0.8336, 0.0002, 0.5638], ["Si", 0.6672, 0.167, 0.5633], ["Si", 0.8332, 0.5007, 0.5639], ["Si", 0.9996, 0.8334, 0.5639], ["Si", 0.9999, 0.333, 0.5643], ["C", 0.1667, 0.5, 0.5496], ["C", 0.3333, 0.8333, 0.5496], ["C", 0.1667, 1.0, 0.5496], ["C", 0.3333, 0.3333, 0.5496], ["C", 0.5, 0.6667, 0.5496], ["C", 0.5, 0.1667, 0.5496], ["C", 0.6667, 0.5, 0.5496], ["C", 0.8333, 0.8333, 0.5496], ["C", 0.6667, 1.0, 0.5496], ["C", 0.8333, 0.3333, 0.5496], ["C", 0.0, 0.6667, 0.5496], ["C", 0.0, 0.1667, 0.5496], ["Si", 0.1667, 0.5, 0.5067], ["Si", 0.3333, 0.8333, 0.5067], ["Si", 0.1667, 1.0, 0.5067], ["Si", 0.3333, 0.3333, 0.5067], ["Si", 0.5, 0.6667, 0.5067], ["Si", 0.5, 0.1667, 0.5067], ["Si", 0.6667, 0.5, 0.5067], ["Si", 0.8333, 0.8333, 0.5067], ["Si", 0.6667, 1.0, 0.5067], ["Si", 0.8333, 0.3333, 0.5067], ["Si", 0.0, 0.6667, 0.5067], ["Si", 0.0, 0.1667, 0.5067], ["C", 0.1667, 0.6667, 0.4924], ["C", 0.3333, 0.0, 0.4924], ["C", 0.1667, 0.1667, 0.4924], ["C", 0.3333, 0.5, 0.4924], ["C", 0.5, 0.8333, 0.4924], ["C", 0.5, 0.3333, 0.4924], ["C", 0.6667, 0.6667, 0.4924], ["C", 0.8333, 0.0, 0.4924], ["C", 0.6667, 0.1667, 0.4924], ["C", 0.8333, 0.5, 0.4924], ["C", 0.0, 0.8333, 0.4924], ["C", 0.0, 0.3333, 0.4924], ["Si", 0.1667, 0.6667, 0.4496], ["Si", 0.3333, 0.0, 0.4496], ["Si", 0.1667, 0.1667, 0.4496], ["Si", 0.3333, 0.5, 0.4496], ["Si", 0.5, 0.8333, 0.4496], ["Si", 0.5, 0.3333, 0.4496], ["Si", 0.6667, 0.6667, 0.4496], ["Si", 0.8333, 0.0, 0.4496], ["Si", 0.6667, 0.1667, 0.4496], ["Si", 0.8333, 0.5, 0.4496], ["Si", 0.0, 0.8333, 0.4496], ["Si", 0.0, 0.3333, 0.4496], ["C", 1.0, 0.5, 0.4355], ["C", 0.1667, 0.8333, 0.4355], ["C", 0.0, 0.0, 0.4355], ["C", 0.1667, 0.3333, 0.4355], ["C", 0.3333, 0.6667, 0.4355], ["C", 0.3333, 0.1667, 0.4355], ["C", 0.5, 0.5, 0.4355], ["C", 0.6667, 0.8333, 0.4355], ["C", 0.5, 1.0, 0.4355], ["C", 0.6667, 0.3333, 0.4355], ["C", 0.8333, 0.6667, 0.4355], ["C", 0.8333, 0.1667, 0.4355], ["Si", 1.0, 0.5, 0.3926], ["Si", 0.1667, 0.8333, 0.3926], ["Si", 0.0, 0.0, 0.3926], ["Si", 0.1667, 0.3333, 0.3926], ["Si", 0.3333, 0.6667, 0.3926], ["Si", 0.3333, 0.1667, 0.3926], ["Si", 0.5, 0.5, 0.3926], ["Si", 0.6667, 0.8333, 0.3926], ["Si", 0.5, 1.0, 0.3926], ["Si", 0.6667, 0.3333, 0.3926], ["Si", 0.8333, 0.6667, 0.3926], ["Si", 0.8333, 0.1667, 0.3926], ["C", 0.1667, 0.6667, 0.3783], ["C", 0.3333, 0.0, 0.3783], ["C", 0.1667, 0.1667, 0.3783], ["C", 0.3333, 0.5, 0.3783], ["C", 0.5, 0.8333, 0.3783], ["C", 0.5, 0.3333, 0.3783], ["C", 0.6667, 0.6667, 0.3783], ["C", 0.8333, 0.0, 0.3783], ["C", 0.6667, 0.1667, 0.3783], ["C", 0.8333, 0.5, 0.3783], ["C", 0.0, 0.8333, 0.3783], ["C", 0.0, 0.3333, 0.3783], ["H", 0.1667, 0.6667, 0.3541], ["H", 0.3333, 0.0, 0.3541], ["H", 0.1667, 0.1667, 0.3541], ["H", 0.3333, 0.5, 0.3541], ["H", 0.5, 0.8333, 0.3541], ["H", 0.5, 0.3333, 0.3541], ["H", 0.6667, 0.6667, 0.3541], ["H", 0.8333, 0.0, 0.3541], ["H", 0.6667, 0.1667, 0.3541], ["H", 0.8333, 0.5, 0.3541], ["H", 0.0, 0.8333, 0.3541], ["H", 0.0, 0.3333, 0.3541], ["Si", 0.0003, 0.4997, 0.0004], ["Si", 0.1645, 0.8394, 0.9981], ["Si", 0.0007, 0.0024, 0.0015], ["Si", 0.1727, 0.3405, 0.9992], ["Si", 0.3358, 0.6701, 0.0015], ["Si", 0.3379, 0.168, 0.9978], ["Si", 0.5007, 0.5048, 0.9993], ["Si", 0.6696, 0.834, 0.9993], ["Si", 0.5009, 0.9993, 0.0007], ["Si", 0.6693, 0.3322, 0.9998], ["Si", 0.8313, 0.6642, 0.0003], ["Si", 0.8343, 0.1668, 0.0025], ["C", 0.1665, 0.6705, 0.0127], ["C", 0.3339, 0.0012, 0.0136], ["C", 0.1717, 0.1712, 0.0127], ["C", 0.336, 0.5031, 0.015], ["C", 0.5034, 0.8354, 0.0142], ["C", 0.5025, 0.3365, 0.0122], ["C", 0.6667, 0.667, 0.0144], ["C", 0.8337, 0.0003, 0.0148], ["C", 0.6662, 0.1664, 0.0151], ["C", 0.8338, 0.4991, 0.0142], ["C", 0.9981, 0.833, 0.0143], ["C", 0.004, 0.3351, 0.0145], ["Si", 0.1663, 0.6677, 0.0564], ["Si", 0.3329, 0.0001, 0.0565], ["Si", 0.1682, 0.1679, 0.0564], ["Si", 0.3339, 0.5002, 0.0572], ["Si", 0.501, 0.8338, 0.057], ["Si", 0.5004, 0.3339, 0.0562], ["Si", 0.6663, 0.6665, 0.0569], ["Si", 0.8329, 0.9994, 0.0573], ["Si", 0.6661, 0.1666, 0.0574], ["Si", 0.833, 0.4995, 0.057], ["Si", 0.9995, 0.8328, 0.0569], ["Si", 0.0013, 0.3338, 0.0571], ["C", 0.1667, 0.5, 0.0712], ["C", 0.3333, 0.8333, 0.0712], ["C", 0.1667, 1.0, 0.0712], ["C", 0.3333, 0.3333, 0.0712], ["C", 0.5, 0.6667, 0.0712], ["C", 0.5, 0.1667, 0.0712], ["C", 0.6667, 0.5, 0.0712], ["C", 0.8333, 0.8333, 0.0712], ["C", 0.6667, 1.0, 0.0712], ["C", 0.8333, 0.3333, 0.0712], ["C", 0.0, 0.6667, 0.0712], ["C", 0.0, 0.1667, 0.0712], ["Si", 0.1667, 0.5, 0.1141], ["Si", 0.3333, 0.8333, 0.1141], ["Si", 0.1667, 1.0, 0.1141], ["Si", 0.3333, 0.3333, 0.1141], ["Si", 0.5, 0.6667, 0.1141], ["Si", 0.5, 0.1667, 0.1141], ["Si", 0.6667, 0.5, 0.1141], ["Si", 0.8333, 0.8333, 0.1141], ["Si", 0.6667, 1.0, 0.1141], ["Si", 0.8333, 0.3333, 0.1141], ["Si", 0.0, 0.6667, 0.1141], ["Si", 0.0, 0.1667, 0.1141], ["C", 0.1667, 0.6667, 0.1283], ["C", 0.3333, 0.0, 0.1283], ["C", 0.1667, 0.1667, 0.1283], ["C", 0.3333, 0.5, 0.1283], ["C", 0.5, 0.8333, 0.1283], ["C", 0.5, 0.3333, 0.1283], ["C", 0.6667, 0.6667, 0.1283], ["C", 0.8333, 0.0, 0.1283], ["C", 0.6667, 0.1667, 0.1283], ["C", 0.8333, 0.5, 0.1283], ["C", 0.0, 0.8333, 0.1283], ["C", 0.0, 0.3333, 0.1283], ["Si", 0.1667, 0.6667, 0.1711], ["Si", 0.3333, 0.0, 0.1711], ["Si", 0.1667, 0.1667, 0.1711], ["Si", 0.3333, 0.5, 0.1711], ["Si", 0.5, 0.8333, 0.1711], ["Si", 0.5, 0.3333, 0.1711], ["Si", 0.6667, 0.6667, 0.1711], ["Si", 0.8333, 0.0, 0.1711], ["Si", 0.6667, 0.1667, 0.1711], ["Si", 0.8333, 0.5, 0.1711], ["Si", 0.0, 0.8333, 0.1711], ["Si", 0.0, 0.3333, 0.1711], ["C", 1.0, 0.5, 0.1852], ["C", 0.1667, 0.8333, 0.1852], ["C", 0.0, 0.0, 0.1852], ["C", 0.1667, 0.3333, 0.1852], ["C", 0.3333, 0.6667, 0.1852], ["C", 0.3333, 0.1667, 0.1852], ["C", 0.5, 0.5, 0.1852], ["C", 0.6667, 0.8333, 0.1852], ["C", 0.5, 1.0, 0.1852], ["C", 0.6667, 0.3333, 0.1852], ["C", 0.8333, 0.6667, 0.1852], ["C", 0.8333, 0.1667, 0.1852], ["Si", 1.0, 0.5, 0.2281], ["Si", 0.1667, 0.8333, 0.2281], ["Si", 0.0, 0.0, 0.2281], ["Si", 0.1667, 0.3333, 0.2281], ["Si", 0.3333, 0.6667, 0.2281], ["Si", 0.3333, 0.1667, 0.2281], ["Si", 0.5, 0.5, 0.2281], ["Si", 0.6667, 0.8333, 0.2281], ["Si", 0.5, 1.0, 0.2281], ["Si", 0.6667, 0.3333, 0.2281], ["Si", 0.8333, 0.6667, 0.2281], ["Si", 0.8333, 0.1667, 0.2281], ["C", 0.1667, 0.6667, 0.2424], ["C", 0.3333, 0.0, 0.2424], ["C", 0.1667, 0.1667, 0.2424], ["C", 0.3333, 0.5, 0.2424], ["C", 0.5, 0.8333, 0.2424], ["C", 0.5, 0.3333, 0.2424], ["C", 0.6667, 0.6667, 0.2424], ["C", 0.8333, 0.0, 0.2424], ["C", 0.6667, 0.1667, 0.2424], ["C", 0.8333, 0.5, 0.2424], ["C", 0.0, 0.8333, 0.2424], ["C", 0.0, 0.3333, 0.2424], ["H", 0.1667, 0.6667, 0.2666], ["H", 0.3333, 0.0, 0.2666], ["H", 0.1667, 0.1667, 0.2666], ["H", 0.3333, 0.5, 0.2666], ["H", 0.5, 0.8333, 0.2666], ["H", 0.5, 0.3333, 0.2666], ["H", 0.6667, 0.6667, 0.2666], ["H", 0.8333, 0.0, 0.2666], ["H", 0.6667, 0.1667, 0.2666], ["H", 0.8333, 0.5, 0.2666], ["H", 0.0, 0.8333, 0.2666], ["H", 0.0, 0.3333, 0.2666], ["Hf", 0.4988, 0.1357, 0.9355], ["Ta", 0.3208, 0.982, 0.6799], ["O", 0.1048, 0.2125, 0.7283], ["O", 0.7115, 0.1123, 0.8571], ["O", 0.6685, 0.789, 0.8469], ["O", 0.4422, 0.3872, 0.8658], ["O", 0.4912, 0.4855, 0.657], ["Ta", 0.4996, 0.327, 0.8288], ["O", 0.676, 0.8246, 0.9626], ["O", 0.0159, 0.5093, 0.759], ["O", 0.6884, 0.2141, 0.9118], ["O", 0.509, 0.6311, 0.9085], ["O", 0.6078, 0.2734, 0.8621], ["O", 0.6188, 0.6897, 0.7042], ["O", 0.1825, 0.0901, 0.7724], ["O", 0.6746, 0.3407, 0.6567], ["O", 0.8255, 0.4961, 0.7152], ["O", 0.6667, 0.1768, 0.7037], ["Ta", 0.5907, 0.1286, 0.7744], ["Hf", 0.9282, 0.6452, 0.874], ["O", 0.9028, 0.4646, 0.9034], ["Ta", 0.5132, 0.063, 0.8539], ["Ta", 0.2624, 0.783, 0.8873], ["O", 0.4059, 0.6017, 0.8407], ["O", 0.4064, 0.0074, 0.8963], ["Hf", 0.6303, 0.9902, 0.689], ["O", 0.3445, 0.6694, 0.9647], ["Ta", 0.4928, 0.774, 0.8185], ["O", 0.8133, 0.9902, 0.7048], ["O", 0.173, 0.7885, 0.7436], ["O", 0.1036, 0.8098, 0.903], ["O", 0.881, 0.8478, 0.916], ["O", 0.7836, 0.203, 0.7643], ["Ta", 0.8218, 0.3156, 0.87], ["Ta", 0.0916, 0.243, 0.8859], ["O", 0.3272, 0.6172, 0.7253], ["O", 0.5221, 0.9458, 0.7525], ["O", 0.1354, 0.1072, 0.9087], ["O", 0.4963, 0.5209, 0.9609], ["Ta", 0.8046, 0.7808, 0.8113], ["Hf", 0.417, 0.5442, 0.6919], ["O", 0.2348, 0.0435, 0.7092], ["O", 0.9535, 0.3172, 0.7072], ["Ta", 0.0651, 0.9389, 0.9315], ["O", 0.1271, 0.1632, 0.8499], ["Ta", 0.8572, 0.3202, 0.9382], ["O", 0.1539, 0.8612, 0.9615], ["O", 0.8601, 0.6926, 0.7805], ["O", 0.3824, 0.1076, 0.8346], ["Ta", 0.8063, 0.8075, 0.6886], ["Ta", 0.338, 0.7711, 0.7463], ["Ta", 0.2964, 0.1912, 0.7385], ["O", 0.97, 0.4808, 0.6586], ["O", 0.9804, 0.9947, 0.6601], ["O", 0.3407, 0.3053, 0.8062], ["Hf", 0.6983, 0.6905, 0.9346], ["O", 0.8223, 0.1621, 0.6586], ["O", 0.9378, 0.9779, 0.8049], ["O", 0.3584, 0.1678, 0.9604], ["O", 0.3472, 0.7211, 0.7877], ["O", 0.4977, 0.0061, 0.6551], ["O", 0.6133, 0.2821, 0.8001], ["O", 0.2663, 0.6481, 0.912], ["O", 0.1735, 0.8376, 0.6576], ["O", 0.8152, 0.6493, 0.9634], ["O", 0.5411, 0.9988, 0.8106], ["O", 0.4242, 0.8463, 0.8573], ["Hf", 0.9906, 0.3211, 0.7534], ["O", 0.8585, 0.473, 0.8464], ["O", 0.9488, 0.2388, 0.9137], ["O", 0.9131, 0.7699, 0.8437], ["O", 0.4073, 0.8907, 0.7033], ["O", 0.8223, 0.6895, 0.6576], ["O", 0.0055, 0.0068, 0.9648], ["O", 0.3853, 0.374, 0.7197], ["O", 0.2478, 0.4036, 0.9013], ["O", 0.832, 0.1741, 0.9658], ["O", 0.7203, 0.6003, 0.891], ["Ta", 0.5595, 0.5913, 0.8655], ["Ta", 0.3346, 0.5337, 0.936], ["O", 0.6737, 0.3141, 0.9619], ["O", 0.3506, 0.6463, 0.6598], ["O", 0.6673, 0.8548, 0.6572], ["Ta", 0.8133, 0.364, 0.6871], ["Hf", 0.9549, 0.6543, 0.7463], ["Hf", 0.0068, 0.1749, 0.6883], ["O", 0.9842, 0.4806, 0.9633], ["O", 0.5024, 0.0015, 0.9632], ["O", 0.1991, 0.3743, 0.9621], ["O", 0.6298, 0.7722, 0.7919], ["Ta", 0.1258, 0.1614, 0.8069], ["O", 0.1581, 0.3173, 0.6595], ["O", 0.9213, 0.7886, 0.7167], ["O", 0.0725, 0.2852, 0.7913], ["O", 0.4578, 0.1711, 0.7508], ["O", 0.9966, 0.3158, 0.8593], ["O", 0.3476, 0.1444, 0.6564], ["O", 0.1307, 0.6797, 0.8586], ["O", 0.6352, 0.5421, 0.8279]]}, "definitions": "The barrier for holes is the channel's valence edge less the insulator's, and that for electrons is the insulator's conduction edge less the channel's. By our own rule, the glass's valence edge passes over one filled level for every 20 anions, which in oxides usually puts it 0.2 to 0.7 eV under the highest, and with nitrogen can put it further. Its conduction edge passes over up to as many empty levels that are spread over fewer than ten atoms.", "run_times": ["r²SCAN and HSE06 on the channel's crystal (8 atoms): 8 s on 16 vCPUs (Intel Xeon).", "melt, quench and vibrations of the glass with PET-MAD, 6 runs (97 atoms): 1,628 to 2,008 s each on 4 vCPUs (AMD EPYC).", "r²SCAN relaxation of the glass in the DFT code, 6 runs (97 atoms): 129 to 604 s each on 16 vCPUs (AMD EPYC, Intel Xeon).", "levels of the glass in the DFT code, once with HSE06 and twice with dielectric-dependent PBE0, 6 runs (97 atoms): 219 to 440 s each on 16 vCPUs (AMD EPYC, Intel Xeon).", "melt and quench of the insulator on the channel with PET-MAD, 10 runs (267 atoms): 796 to 1,703 s each on 16 vCPUs (AMD EPYC, Intel Xeon).", "r²SCAN relaxation of the stack in the DFT code, 10 runs (363 atoms): 276 to 622 s each on 16 vCPUs (AMD EPYC, Intel Xeon)."]}